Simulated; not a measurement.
{"step": "CCHCHCHCHC* → CCHCHCCHC* + H*", "face": "RuAl(110)", "about": "Part of a network of reactions for the thermal atomic layer deposition of RuAl on itself. The slab was cut from the crystal at rev-vdW-DF2's lattice (a = 2.993 Å), and is 6.3 Å thick, with its lowest 50% of atoms held and Al and Ru outermost. In rev-vdW-DF2 its surface energy is 42% above that of the lowest face that was tried, (100), at chemical potentials midway between those of the film's equilibria with its two neighbouring solids. In rev-vdW-DF2's tests of this slab with Cl, CO and an adatom, a finer k-mesh than the energies' moved an energy of adsorption by up to 0.007 eV (0.4%), a wider cell (where the site was the same) by 0.01 eV (0.6%), and more held layers by 0.05 eV (2.7%), where the percentages are of those energies' mean size. The clean slab has no moment in rev-vdW-DF2, but r²SCAN+rVV10 has a magnetic state that is 1 meV an atom lower, which isn't used.", "method": "Plane-wave PAW DFT in our DFT code. rev-vdW-DF2 made the structures and vibrations, from starts that learned potentials proposed, and r²SCAN+rVV10, optB88-vdW and RPBE are single points on those structures. optB88-vdW is close kin to rev-vdW-DF2, so their agreement shows little, and RPBE has no dispersion, so it binds large fragments too weakly. A star marks what is adsorbed. Each fragment is alone in its cell on a clean face, where a film that grows is crowded and rough. Energies are electronic, with no zero-point energy unless they say so. The slab is Al32Ru32, with its lowest 32 atoms held, in a cell of 1.01 nm² by 22.5 Å, with a dipole correction. Its k-mesh is 2×2 shifted for structures and 3×3 for energies, which are extrapolated from a Gaussian smearing of 0.2 eV. Each energy had a search for lower electronic states. rev-vdW-DF2's also tested for a magnet, and the other methods have spin only where it found one. Wavenumbers are with the slab held still, so by the reduced mass the stretch of a bond to one of its atoms is too low, by up to about half where that atom is much the lighter. Reactants and products are each at their lowest found, and apart, from runs that aren't among those timed here. Atoms count as bonded within 1.22 times the sum of their covalent radii plus 0.1 Å, and hollows of different stacking aren't told apart.", "search": "The learned potential PET-MAD began 18 scans and 40 guesses with the bonds half made, and refined the lowest, which it also tried at 24 other places. Another learned potential climbed from 32 copies of the lowest tops. DFT tried 1 of the lowest paths, and a lower one may exist. Moves between sites and conformers are taken to be faster than the step. One calculator jumped between all these structures, which is the likely cause of any warning on its trajectory's energy.", "known_errors": ["Against 15 barriers of small molecules on Ru, Rh, Ir and NiAl, derived from measurements (three are those of functionals that match molecular beams, one of them RPBE), the mean absolute error was 0.41 eV (46% of the mean size) in rev-vdW-DF2, 0.50 (55%) in r²SCAN+rVV10, 0.35 (39%) in optB88-vdW and 0.16 (18%) in RPBE. On average rev-vdW-DF2 put the 7 from the gas 0.56 eV (77%) too low, the 5 splittings on the surface 0.29 eV (31%) too low and the 3 recombinations 0.28 eV (22%) too high. In rev-vdW-DF2, 29 differences between them of over 0.2 eV (0.87 on average) were 58% off, and 86% had the right sign. So rev-vdW-DF2 missed our pass mark (0.2 eV and 25%, with differences under 50% off and 85% right in sign). RPBE met it. Trends between faces are barely tested. No measured case had a halogen, a precursor or a large ligand, or was on Mo or a silicide.", "A random 162 steps were searched again on PET-MAD alone, about three times as hard and from another seed. In rev-vdW-DF2 its top was over 0.1 eV lower (about 14% of a typical barrier) in 24, and that much higher in 11. Only 10 of the lower ones were converged saddles that lead to the products, and those were at most 0.5 eV lower.", "As a test of the program alone, VASP made r²SCAN+rVV10 single points on the same structures for 1099 steps of smaller fragments without spin. Its barriers differed from our DFT code's by a mean 0.004 eV (0.6% of their mean size), and by at most 0.03."], "outcome": "The top is a saddle that was converged on DFT's forces, with a negative curvature along its mode. DFT relaxations from its two sides gave the structures before and after it. Those could stop at 0.05 eV/Å, so either may be a shelf and no true minimum.", "top_above_the_reactants_eV": {"rev-vdW-DF2": 0.74, "r²SCAN+rVV10": 0.84, "optB88-vdW": 0.69, "RPBE": 0.84, "range": "0.15 eV, 19% of their mean size (0.15 eV without RPBE)"}, "reaction_energy_eV": {"rev-vdW-DF2": 0.08, "r²SCAN+rVV10": 0.05, "optB88-vdW": 0.08, "RPBE": 0.22, "range": "0.17 eV, 158% of their mean size (0.03 eV without RPBE)", "signs": "agree"}, "rates": {"about": "By transition-state theory, at kT/h over the highest in free energy of the top and the two sides, with no tunnelling, diffusion or count of equivalent paths. Where two fragments meet, a constant is per site, and is to be multiplied by both coverages. The adsorbate's atoms vibrate harmonically on a rigid slab, with imaginary modes and those under 50 cm⁻¹ raised to that, which understates the entropy of what is loosely bound.", "°C": [200, 300, 400], "forward": {"rev-vdW-DF2_zero_point_change_to_the_top_eV": -0.15, "rev-vdW-DF2_prefactor_over_the_top_at_300_°C_per_s": "1.1e+13", "log10_rate_constant_per_s": {"rev-vdW-DF2": [6.7, 7.9, 8.7], "r²SCAN+rVV10": [5.6, 7.0, 7.9], "optB88-vdW": [7.2, 8.3, 9.1], "RPBE": [5.6, 7.0, 7.9], "range": [1.6, 1.3, 1.2], "range_without_RPBE": [1.6, 1.3, 1.2]}}, "backward": {"rev-vdW-DF2_zero_point_change_to_the_top_eV": -0.02, "rev-vdW-DF2_prefactor_over_the_top_at_300_°C_per_s": "1.2e+13", "log10_rate_constant_per_s": {"rev-vdW-DF2": [6.2, 7.5, 8.3], "r²SCAN+rVV10": [4.7, 6.2, 7.3], "optB88-vdW": [6.7, 7.9, 8.7], "RPBE": [6.6, 7.8, 8.6], "range": [2.0, 1.7, 1.4], "range_without_RPBE": [2.0, 1.7, 1.4]}}}, "in_rev-vdW-DF2": {"apart": {"CCHCHCHCHC*": "C to 1 Al and 2 Ru (×2); C to 1 Ru (×4)", "CCHCHCCHC*": "C to 1 Al and 2 Ru (×2); C to 1 Ru (×3); C to 1 Al and 1 Ru", "H*": "H to 2 Ru"}, "along_the_path": {"before": {"eV_against_the_top_on_the_structures_mesh": -0.21, "parting_C4–H5_Å": 1.17, "bonded": "C to 1 Al and 2 Ru (×2); C to 1 Ru (×2); C to 1 Al and 1 Ru; H to 1 Ru"}, "top": {"eV_against_the_top_on_the_structures_mesh": 0.0, "parting_C4–H5_Å": 1.59, "bonded": "C to 1 Al and 2 Ru (×2); C to 1 Ru; C to 1 Al and 1 Ru; H to 1 Ru"}, "after": {"eV_against_the_top_on_the_structures_mesh": -0.59, "parting_C4–H5_Å": 2.83, "bonded": "C to 1 Al and 2 Ru (×2); C to 1 Ru; C to 1 Al and 1 Ru; H to 2 Ru"}}, "at_the_top": {"bonds_to_the_slab_Å": {"C1–Ru(s)": [1.94, 1.99], "C1–Al(s)": [2.14], "C2–Ru(s)": [2.35], "C4–Ru(s)": [2.24], "C4–Al(s)": [2.31], "H5–Ru(s)": [1.68], "C10–Al(s)": [2.02], "C10–Ru(s)": [2.02, 2.02]}, "own_bonds_Å": {"C1–C2": 1.43, "C2–C4": 1.47, "C4–C6": 1.42, "C6–C8": 1.41, "C8–C10": 1.41}, "bader_charge_e": -2.09, "bader_charges_e": {"C1": -0.78, "C2": -0.09, "C4": -0.4, "C6": -0.03, "C8": -0.05, "C10": -0.86}, "work_function_eV": {"clean": 4.91, "with_it": 4.46}, "d_band_centre_of_the_bonded_atoms_when_clean_eV": -0.83, "largest_move_of_a_slab_atom_Å": 0.27, "wavenumbers_cm-1": "816i 97 205 235 308 338 361 429 459 474 493 521 546 586 722 725 789 849 1007 1087 1142 1165 1188 1279 1366 1397 1728 2975 3048 3078", "structure_Å": "C1 0.00 0.00 1.25; C2 1.08 0.55 1.99; H3 0.83 1.07 2.93; C4 2.52 0.30 1.81; H5 2.85 -1.25 1.62; C6 3.44 0.91 2.70; H7 3.08 1.50 3.55; C8 4.81 0.77 2.43; H9 5.58 1.17 3.10; C10 5.12 0.01 1.28; Al(s) 1.17 -1.05 -0.21; Ru(s) 0.25 1.57 0.04; Ru(s) -1.34 -0.88 0.14; Al(s) 2.80 1.65 -0.05; Ru(s) 3.61 -0.80 0.19; Al(s) 6.42 -0.95 0.07; Ru(s) 5.43 1.56 0.03"}}, "run_times": ["a search for a fragment's poses with the learned potential PET-MAD (74 atoms): 382 s on 16 vCPUs (AMD EPYC).", "a search for a step's saddles with the learned potential PET-MAD (74 atoms): 785 s on 16 vCPUs (AMD EPYC).", "rev-vdW-DF2 search for a saddle and its ends in our DFT code, with the learned potential PET-MAD choosing the steps (74 atoms): 302 s on 16 vCPUs (AMD EPYC).", "rev-vdW-DF2 relaxation of a slab in our DFT code (64 atoms): 22 s on 16 vCPUs (AMD EPYC).", "rev-vdW-DF2 single point on a slab in our DFT code, with a search for lower electronic states, 3 runs (64 to 74 atoms): 40 to 566 s each on 16 vCPUs (Intel Xeon).", "r²SCAN+rVV10 single point on a slab in our DFT code, with a search for lower electronic states, 2 runs (64 to 74 atoms): 60 to 92 s each on 16 vCPUs (AMD EPYC).", "optB88-vdW single point on a slab in our DFT code, with a search for lower electronic states, 2 runs (64 to 74 atoms): 61 to 138 s each on 16 vCPUs (Intel Xeon).", "RPBE single point on a slab in our DFT code, with a search for lower electronic states, 2 runs (64 to 74 atoms): 22 to 45 s each on 16 vCPUs (Intel Xeon).", "searches for saddles and their ends with a learned potential, and not DFT (74 atoms): 22 s on one shared H100.", "rev-vdW-DF2 force constants of an adsorbate by finite differences in our DFT code, 2 runs (74 atoms): 302 to 433 s each on 16 vCPUs (AMD EPYC, Intel Xeon)."]}